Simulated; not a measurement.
{"subject": "Diffusion of one Nb adatom on bare AlN(10-10)", "series": ["Adatoms on bare AlN(10-10), in which the adatom changes", "Nb adatoms on bare faces of compounds and semiconductors, in which the substrate changes"], "substrate": "The cell has Al₄₈N₄₈ and one adatom, in 10.56 × 9.95 Å at 118°, and is 24.4 Å high. The slab was cut from the bulk crystal, with 4 bilayers and a bare, relaxed back. The lowest 2 are held. Its lattice constants are r²SCAN+rVV10's. The clean slab was relaxed in each semilocal method, also from one random shake, which found nothing lower by over 0.02 eV.", "method": {"r²SCAN+rVV10": "Plane-wave PAW in the DFT code, with a cutoff of 510 eV (the middle of a smooth one), 2 × 2 k-points centred on Γ, Gaussian smearing of 0.01 eV extrapolated to zero, and a dipole correction. Spin is collinear, with a free moment. Each site and saddle is converged to 0.03 eV/Å on DFT's own forces, and each saddle's DFT curvature along its path is negative or nearly zero, unless a doubt says otherwise. Forces had an SCF tolerance of 1e-6 eV an atom, which is looser than the default. Each energy had the default, and the program's search for lower electronic states.", "rev-vdW-DF2": "Converged in the same way in the same cell, with a cutoff of 510 eV. r²SCAN+rVV10's points didn't give its barriers, so it had a search of its own, from those paths.", "PBEsol": "Converged in the same way in the same cell, with a cutoff of 510 eV. r²SCAN+rVV10's points didn't give its barriers, so it had a search of its own, from those paths.", "HSE06+D3(BJ)": "Single points on r²SCAN+rVV10's structures, at 510 eV, with the search for lower electronic states. D3 has its published weights, under which its coefficients can jump along a path, so the barriers are HSE06's without it. Only each route's highest saddle was repeated.", "search": "The learned potential PET-MAD-S v1.6.0 and then PET-OMat-S v1.0.0, corrected to this case's 73 r²SCAN+rVV10 points, proposed the structures. From 14 unlike places it found 6 sites and traced 9 paths between sites. Exchange with the surface's atoms isn't covered. Every energy here is DFT's, but which sites a saddle joins, and the stability of each point in other directions, rest on that corrected potential. One more round let routes stop at minima beneath the surface that lie above the lowest site, and gave no clearly lower route on the corrected potential.", "left_out": "The energies have no zero-point or thermal part, and no spin–orbit coupling. The cell is neutral, and the surface has no defects but those named."}, "known_errors": ["Against 87 measured barriers on flat faces, mostly of metals, r²SCAN+rVV10's median error is 26% (0.08 eV), more often too high than too low, which misses our mark of 20%. Between cases that share an adatom or a substrate and differ by over 0.1 eV, it has the right order in 169 of 186 pairs, with a mean error of 47% of the mean difference. The measurements have errors too, and those of different laboratories sometimes differ severalfold. Only 9 of them aren't on metals (Ge(001), Si(001), TiO2(110), graphene), and there the median error is 31% (0.09 eV), or 26% in PBEsol.", "Against 26 measured adsorption energies of metal atoms, nearly all on metals, r²SCAN+rVV10's median error is 26% (0.53 eV; always guessing the measured median gives 15%), and it binds too strongly in 21. That misses our mark of 10%.", "A harder search from other starts, begun on another potential, was made for 19 random cases of this sort (4 slower ones, on the less symmetric faces above all, had not ended, and may do worse). It changed 1 of 18 barriers by over 0.03 eV (+0.12 eV), and 3 more had a value in only one of the searches. Rearranged structures are only met by chance, and it met one over 0.1 eV below the usual search's lowest in 4 of those cases. In one its lowest site was 0.1 eV (3%) lower.", "Thicker or wider slabs of this sort weren't tried with an adatom."], "meanings": "An adsorption energy is from the clean slab and the free atom, and is negative where the atom binds. A barrier for hopping is the highest saddle on the lowest route that was found from the adatom's lowest site to a copy of it, less that site's energy. A structure counts as rearranged, and not as a site, if an atom of the slab has left its place, or if the adatom lies over 2 Å below where it would touch the slab from above (by covalent radii).", "doubts": ["Some of these results are doubtful; see the notes after them."], "energies_eV": {"barrier for hopping, in the easiest direction": {"r²SCAN+rVV10": 0.717, "rev-vdW-DF2": 0.708, "PBEsol": 0.835, "HSE06": 0.679}, "barrier for hopping, in any other direction": {"r²SCAN+rVV10": 2.196, "rev-vdW-DF2": 2.698, "PBEsol": 2.89, "HSE06": 2.179}, "adsorption energy": {"r²SCAN+rVV10": -3.731, "rev-vdW-DF2": -4.178, "PBEsol": -4.386, "HSE06+D3(BJ)": -3.832}}, "agreement_between_methods": ["The barrier for hopping spans 0.156 eV among these 4 methods, or 21% of their mean size.", "The adsorption energy spans 0.655 eV among these 4 methods, or 16% of their mean size.", "They agree on the sign of each energy that more than one of them gives."], "rates_per_second": {"about": "At 25, 100, 250 and 400 °C, for crossing one copy of that saddle from the site that its barrier counts from, by transition-state theory with no tunnelling or recrossing. Every method takes r²SCAN+rVV10's prefactors, which treat the adatom alone, on a held slab, as a quantum harmonic oscillator. The prefactors haven't been checked against measurements, and an error of 0.1 eV in a barrier changes a rate 49-fold at 25 °C and 5.6-fold at 400 °C.", "hopping, in the easiest direction": {"prefactor": "3.1e12, 3.1e12, 3.1e12, 3.1e12 (from vibrations of 4.0, 4.3 and 5.9 THz at the site, and 3.7 and 8.8 THz across the saddle)", "r²SCAN+rVV10": "2.3e0, 6.4e2, 3.8e5, 1.3e7", "rev-vdW-DF2": "3.3e0, 8.4e2, 4.7e5, 1.6e7", "PBEsol": "2.3e-2, 1.6e1, 2.8e4, 1.7e6", "HSE06": "1.0e1, 2.1e3, 8.9e5, 2.6e7", "fastest_over_slowest": "4.3e2, 1.3e2, 32, 15"}, "hopping, in any other direction": {"prefactor": "1.8e13, 1.8e13, 1.7e13, 1.7e13 (from vibrations of 4.0, 4.3 and 5.9 THz at the site, and 1.8 and 3.3 THz across the saddle)", "r²SCAN+rVV10": "1.4e-24, 3.9e-17, 1.2e-8, 6.2e-4", "rev-vdW-DF2": "4.5e-33, 6.4e-24, 1.8e-13, 1.1e-7", "PBEsol": "2.5e-36, 1.6e-26, 2.5e-15, 4.0e-9", "HSE06": "2.7e-24, 6.6e-17, 1.8e-8, 8.4e-4", "fastest_over_slowest": "1.0e12, 4.0e9, 7.1e6, 2.1e5"}}, "routes_in_r²SCAN+rVV10": {"barrier for hopping, in the easiest direction": "The route runs along [1-210]. On the corrected potential the route has 4 moves, of 0.3, 1.3, 1.4 and 0.3 Å, and advances by (-2.7, -1.4) Å.", "barrier for hopping, in any other direction": "The route runs across [1-210]. On the corrected potential the route has 3 moves, of 0.3, 3.9 and 0.9 Å, and advances by (2.3, -4.4) Å."}, "sites_and_saddles_in_r²SCAN+rVV10": {"lowest site": {"nearest_neighbours_A": "2 N at 2.15, 1 Al at 2.69, 2 Al at 2.72", "height_over_the_clean_slab's_outermost_atom_A": 1.61, "most_displaced_atom_of_the_slab": "Al, by 0.28 Å", "adatom's_Bader_charge_e": 0.41, "adatom's_Hirshfeld_moment_muB": 2.25, "cell's_moment_muB": 3.0, "highest_filled_and_lowest_empty_level_at_the_sampled_k_points_from_the_vacuum_eV": {"r²SCAN+rVV10": [-3.7, -2.78], "HSE06+D3(BJ)": [-4.01, -2.46]}, "atoms_around_the_adatom_A": "Nb 0.00 0.00 0.00; N 1.18 0.91 -1.55; N -1.41 -0.47 -1.55; Al -0.40 0.75 -2.55; Al 2.06 -0.78 -1.59; Al -0.49 -2.15 -1.59; N 1.08 -2.02 -2.57; N -1.29 2.41 -2.50; Al 2.34 2.15 -2.34; Al -3.09 -0.75 -2.34; Al -0.27 3.78 -1.81"}, "saddle of the hop in the easiest direction": {"energy_over_the_lowest_site_eV": 0.717, "nearest_neighbours_A": "1 N at 1.82", "height_over_the_clean_slab's_outermost_atom_A": 1.76, "most_displaced_atom_of_the_slab": "Al, by 1.06 Å, with its neighbours 1 N at 1.92, 1 N at 1.93, 1 N at 2.10, 1 Al at 2.62, 1 Al at 2.64, 1 Nb at 2.71 Å", "adatom's_Bader_charge_e": 0.46, "adatom's_Hirshfeld_moment_muB": 2.31, "cell's_moment_muB": 3.0, "highest_filled_and_lowest_empty_level_at_the_sampled_k_points_from_the_vacuum_eV": {"r²SCAN+rVV10": [-3.55, -2.91], "HSE06+D3(BJ)": [-3.56, -2.47]}, "adatom's_rough_share_of_the_motion_along_the_path": 0.86, "atoms_around_the_adatom_A": "Nb 0.00 0.00 0.00; N -0.56 0.50 -1.65; Al 0.84 -2.10 -1.50; Al 0.64 1.60 -2.58; N 2.25 1.73 -1.76; Al -2.15 0.10 -2.55; Al 3.05 0.14 -1.91; N 2.12 -1.24 -2.64; N -0.63 -2.70 -2.61; N -3.18 -1.17 -1.76; Al -2.32 -2.71 -1.93; Al -2.00 3.18 -1.78; N -0.31 3.25 -2.61"}, "saddle of the hop in another direction": {"energy_over_the_lowest_site_eV": 2.196, "nearest_neighbours_A": "1 Al at 2.81, 1 Al at 2.82", "height_over_the_clean_slab's_outermost_atom_A": 2.18, "most_displaced_atom_of_the_slab": "Al, by 0.08 Å", "adatom's_Bader_charge_e": 0.12, "adatom's_Hirshfeld_moment_muB": 4.07, "cell's_moment_muB": 5.0, "highest_filled_and_lowest_empty_level_at_the_sampled_k_points_from_the_vacuum_eV": {"r²SCAN+rVV10": [-4.25, -3.28], "HSE06+D3(BJ)": [-4.55, -2.63]}, "adatom's_rough_share_of_the_motion_along_the_path": 0.95, "atoms_around_the_adatom_A": "Nb 0.00 0.00 0.00; Al 1.15 1.12 -2.31; Al -1.59 -0.33 -2.31; N 0.11 -0.23 -3.07; N 0.30 2.69 -2.17; N -2.42 1.24 -2.17; Al 1.00 -1.89 -2.96; N 2.64 -1.68 -2.16; N -0.08 -3.14 -2.16; Al -1.33 2.48 -2.95"}, "other site 1": {"energy_over_the_lowest_site_eV": 0.224, "nearest_neighbours_A": "1 N at 1.91, 1 N at 2.21, 1 Al at 2.63, 1 Al at 2.68, 1 Al at 2.69", "height_over_the_clean_slab's_outermost_atom_A": 1.49, "most_displaced_atom_of_the_slab": "Al, by 0.85 Å", "adatom's_Bader_charge_e": 0.5, "adatom's_Hirshfeld_moment_muB": 0.74, "cell's_moment_muB": 1.0, "highest_filled_and_lowest_empty_level_at_the_sampled_k_points_from_the_vacuum_eV": {"r²SCAN+rVV10": [-3.77, -2.76]}, "atoms_around_the_adatom_A": "Nb 0.00 0.00 0.00; N -1.37 -0.03 -1.33; N 1.22 1.19 -1.41; Al 2.15 -0.51 -1.42; Al -0.33 1.10 -2.43; Al -0.12 -2.37 -1.26; N 1.20 -1.75 -2.46; Al -3.00 -0.42 -2.20; N -1.24 2.75 -2.38; Al 2.41 2.42 -2.20; N -0.03 0.52 -4.16; N -1.55 -3.16 -2.28"}}, "in_the_other_searches": {"rev-vdW-DF2": {"lowest site": {"nearest_neighbours_A": "2 N at 2.05, 2 Al at 2.60, 1 Al at 2.70", "size_of_the_adatom's_moment_muB": 0.91}, "saddle of the easiest hop": {"nearest_neighbours_A": "1 N at 1.81", "size_of_the_adatom's_moment_muB": 2.16}}, "PBEsol": {"lowest site": {"nearest_neighbours_A": "2 N at 2.03, 2 Al at 2.59, 1 Al at 2.67", "size_of_the_adatom's_moment_muB": 0.9}, "saddle of the easiest hop": {"nearest_neighbours_A": "1 N at 1.80", "size_of_the_adatom's_moment_muB": 2.19}}}, "clean_surface": {"band_edges_on_a_Γ_centred_2x2_mesh_from_the_vacuum_eV": {"r²SCAN+rVV10": [-5.83, -2.68], "HSE06+D3(BJ)": [-6.3, -2.43]}, "the_same_at_the_k_points_of_the_adatom's_runs,_which_can_miss_the_edges": {"r²SCAN+rVV10": [-5.83, -2.68], "HSE06+D3(BJ)": [-6.3, -2.43]}}, "free_atom": {"moment_muB": {"r²SCAN+rVV10": 5.0, "rev-vdW-DF2": 5.0, "PBEsol": 5.0, "HSE06+D3(BJ)": 5.0}, "has_fractional_occupations_in": ["rev-vdW-DF2", "PBEsol"]}, "notes_on_the_results": {"doubts": ["In rev-vdW-DF2 and PBEsol the spin differs between a site and its saddle. The barrier assumes that it changes freely, and a crossing of the two states elsewhere on the path could lie higher.", "In r²SCAN+rVV10, rev-vdW-DF2, PBEsol and HSE06+D3(BJ) the spin differs between a site and its saddle. The barrier assumes that it changes freely, and a crossing of the two states elsewhere on the path could lie higher.", "The methods give the adatom unlike spins at its lowest site, with 2.3 μB in r²SCAN+rVV10, 0.9 μB in rev-vdW-DF2, 0.9 μB in PBEsol and 2.3 μB in HSE06+D3(BJ)."]}, "run_times": ["r²SCAN+rVV10 relaxation of a clean slab (96 atoms): 56 s on 16 vCPUs (AMD EPYC).", "search for sites and paths on the learned potential PET-MAD-S v1.6.0 (97 atoms): 434 s on 8 vCPUs (AMD EPYC).", "r²SCAN+rVV10 single points that steer the search in the DFT code, 10 runs (97 atoms): 91 to 488 s each on 16 vCPUs (AMD EPYC, AMD EPYC 9755, Intel Xeon, Intel Xeon 6975P-C).", "search for sites and paths on the learned potential PET-OMat-S v1.0.0, corrected to the DFT points so far, 11 runs (97 atoms): 342 to 1,257 s each on 8 vCPUs (AMD EPYC, Intel Xeon).", "r²SCAN+rVV10 points that settle a minimum, and its search for lower states, in the DFT code, 3 runs (97 atoms): 401 to 501 s each on 16 vCPUs (AMD EPYC, Intel Xeon).", "r²SCAN+rVV10 points that settle a saddle, and its search for lower states, in the DFT code, 4 runs (97 atoms): 245 to 4,350 s each on 16 vCPUs (AMD EPYC, Intel Xeon).", "r²SCAN+rVV10 single point of a clean slab, with the search for lower states, in the DFT code (96 atoms): 42 s on 16 vCPUs (AMD EPYC).", "r²SCAN+rVV10 states of a free atom in the DFT code (1 atoms): 89 s on 8 vCPUs (AMD EPYC).", "r²SCAN+rVV10 single point of a clean slab, for its band edges, in the DFT code (96 atoms): 10 s on one H200.", "r²SCAN+rVV10 single points for the adatom's vibrations in the DFT code, 3 runs (97 atoms): 147 to 275 s each on 16 vCPUs (AMD EPYC, AMD EPYC 9755, Intel Xeon).", "rev-vdW-DF2 relaxation of a clean slab, 2 runs (96 atoms): 24 to 69 s each on 16 vCPUs (AMD EPYC).", "rev-vdW-DF2 single point of a clean slab, with the search for lower states, in the DFT code (96 atoms): 47 s on 16 vCPUs (AMD EPYC).", "rev-vdW-DF2 states of a free atom in the DFT code (1 atoms): 48 s on 8 vCPUs (AMD EPYC).", "rev-vdW-DF2 points that settle a minimum, and its search for lower states, in the DFT code, 3 runs (97 atoms): 226 to 482 s each on 16 vCPUs (AMD EPYC, Intel Xeon).", "rev-vdW-DF2 points that settle a saddle, and its search for lower states, in the DFT code, 3 runs (97 atoms): 326 to 348 s each on 16 vCPUs (AMD EPYC, Intel Xeon).", "rev-vdW-DF2 single points that steer the search in the DFT code, 5 runs (97 atoms): 125 to 201 s each on 16 vCPUs (AMD EPYC 9755, Intel Xeon 6975P-C).", "search for sites and paths on the learned potential PET-OMat-S v1.0.0, corrected to the DFT points so far, 3 runs (97 atoms): 488 to 1,132 s each on 16 vCPUs (AMD EPYC).", "PBEsol relaxation of a clean slab, 2 runs (96 atoms): 17 to 50 s each on 16 vCPUs (AMD EPYC).", "PBEsol single point of a clean slab, with the search for lower states, in the DFT code (96 atoms): 44 s on 16 vCPUs (AMD EPYC).", "PBEsol states of a free atom in the DFT code (1 atoms): 17 s on 8 vCPUs (AMD EPYC).", "PBEsol points that settle a minimum, and its search for lower states, in the DFT code, 3 runs (97 atoms): 292 to 307 s each on 16 vCPUs (Intel Xeon).", "PBEsol points that settle a saddle, and its search for lower states, in the DFT code, 4 runs (97 atoms): 190 to 743 s each on 16 vCPUs (AMD EPYC, Intel Xeon).", "PBEsol single points that steer the search in the DFT code, 5 runs (97 atoms): 56 to 125 s each on 16 vCPUs (AMD EPYC 9755, Intel Xeon 6975P-C).", "HSE06+D3(BJ) single point of a clean slab, with the search for lower states, in the DFT code (96 atoms): 28 s on one H100.", "HSE06+D3(BJ) states of a free atom in the DFT code (1 atoms): 251 s on 8 vCPUs (AMD EPYC).", "HSE06+D3(BJ) single point of a clean slab, for its band edges, in the DFT code (96 atoms): 8 s on one H100.", "HSE06+D3(BJ) single points, with the search for lower states, in the DFT code (97 atoms): 109 s on one H100."]}